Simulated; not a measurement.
{"film": "amorphous Ga–Zn oxide (Ga:Zn = 2:1)", "defect": "one added F", "series": "Added F atoms in amorphous Ga–Zn oxide (Ga:Zn = 2:1), from site to site", "method": "Plane-wave PAW DFT in our DFT code, at the one k-point (¼, ¼, ¼) and at the film's own fixed lattice. r²SCAN found the structures, with the middle of a smooth cutoff at 330 eV in the searches and then at 540 eV. HSE06, DD-PBE0 and HISS are single points at those structures, at 510 eV. DD-PBE0 has 1/ε∞ = 0.313 of exact exchange, by the film's calculated ε∞, and HISS is a double range-separated hybrid. An even number of electrons was relaxed without spin, and then tested for a lower magnetic state in r²SCAN, but not in the hybrids. \"HSE06, relaxed\" is no single point, but has each structure converged again in HSE06. At each charge DFT relaxed starting structures about the site. Where a first round of those gave a form of the wanted sort, with an even number of electrons, a learned potential proposed more. The lowest form of that sort was taken, which needn't be the lowest in the cell. Where hops were searched, it then settled, step by step, into any lower minimum that it reaches with its charge kept, either over less than 0.2 eV or, if that minimum is no hop away, by a way no higher than its lowest hop. The film wasn't annealed about it. Only the ion F⁻ was searched, between the film's atoms or in the place of an O that it pushes out. The first starts lay within about 3.5 Å of the chosen O, and were followed wherever they relaxed to. A formation energy has the Fermi level at the same method's conduction edge, counts F from ½F₂ at rest, and has Kumagai and Oba's correction for a charge's images. The edges are from a 2×2×2 mesh through Γ. Electrons that spread over more than a quarter of the atoms are the band's, and give no value. Atoms' charges and spins, lengths and harmonic wavenumbers are r²SCAN's, the last with all but the defect's own atoms held. A free energy adds the ideal gases, those atoms' modes and an O₂'s spin states, less the chosen O's three modes for each O of the film that those atoms include or replace, and no other change in the film's vibrations or edges. To see whether the glass itself had relaxed, each of r²SCAN's forms was undone and relaxed, which can miss a gain. A form one hop away wasn't, and may include one. It's the end of a hop that was recorded, and others may end lower. In, Ga and Zn count as bonded to O, F or N within 2.65, 2.35 and 2.5 Å, and to Cl within 0.35 more. Two anions are bonded within 2.1 Å, or 2.3 with Cl. A metal's count of O leaves out an added O₂. Its bond to O is broken or made if it passes that length by 0.15 Å on both sides. Coordinates are in Å from the middle of the defect's anions, or from the O that has most of a lone hole, as are a form's distances to the chosen site and to other forms. The film's change leaves out any atom that is added or taken out, with its bonds.", "film's_making": "The film is modelled by 8 cubic, periodic and stoichiometric cells of 168 atoms, with no surface and no hydrogen of their own. A learned potential cooled each from a melt, at 10 K/ps from 1,900 to 700 K, at no pressure. r²SCAN relaxed the cells to zero pressure, though a cube keeps a shear stress of about 1 GPa, and aged them: it put a vacancy (neutral, and +2) or a proton at each O, or a hydride beside each metal atom, relaxed, undid that and relaxed again, and kept any form that was over 0.04 eV lower with no O–O or metal–metal bond. A wider search can still find lower ones. A sputtered or ALD film isn't made so, and its structure may differ.", "known_errors": "At 30 sites of ten such defects in three compositions, r²SCAN's search was repeated with up to twice the starts and other random shakes. Of their 55 forms, 51 kept their energy within 0.05 eV. The other four differed by 0.3 to 0.5 eV (20 to 35% of r²SCAN's mean gap), two each way, so a search can miss a lower form. In cells four times as large, relaxed again in r²SCAN at the lower cutoff and with no new search, 55 formation energies moved by 0.13 eV, and 39 levels by 0.12 (root mean squares; both about 9% of that gap). Those of charged added O, of two holes and of two trapped electrons moved by up to 0.5. At the same structures, 16 r²SCAN levels differed in VASP by 0.04 eV, and 47 formation energies by 0.08 (root mean squares; 3 and 6% of that gap).", "lab_check": "No energy or level of this defect in an amorphous film was compared with a measurement, so those and their trends with composition are unchecked. In crystals, the enthalpies of making ZnF₂ and GaF₃ from their metals' oxides and F₂, with O₂ given off, were compared with measured ones, at 298 K and with r²SCAN's harmonic modes. HSE06's were 2.5% off (0.05 eV for each F; a root mean square), within our bar of 0.2 eV, r²SCAN's and DD-PBE0's 3%, and HISS's 6%. HSE06's gap of amorphous InGaZnO₄ is 21% under measured ones, and DD-PBE0's and HISS's are 8 to 9% over.", "cell": {"atoms": "Ga48 Zn24 O96", "side_Å": 12.69, "film's_density_g/cm³": 5.08}, "site": "cell 3, site 93, an O that was chosen at random, apart from its cell's others", "cell's_gap_eV": {"r²SCAN": 1.63, "HSE06": 2.83, "DD-PBE0": 4.18, "HISS": 3.8, "HSE06, relaxed": 2.89}, "calculated_static_permittivity_in_the_correction": 10.4, "charges": [{"charge": "−1", "starting_structures": "45", "it_is": "a fluoride ion", "its_anions": [{"atom": "F", "its_metals_(and_how_many_O_each_has)": "Ga at 1.93 Å (4 O), Ga at 1.99 Å (4 O)", "Bader_charge_e": -0.79}], "from_the_chosen_site_Å": 3.86, "film's_change": {"furthest_move": "O by 0.79 Å", "move_over_0.5_Å": "1 O", "bonds_broken": "1 Zn–O"}, "atoms_within_3.5_Å_xyz": "F 0.00 0.00 0.00; Ga -1.69 -0.43 0.84; Ga 0.76 -1.82 -0.27; O -0.69 -2.14 1.12; O 2.37 -0.86 -0.01; O -2.42 0.11 -0.81; O -0.41 2.57 -0.43; O -0.28 -1.96 -1.78; O -0.91 0.14 2.52; Zn -1.32 -0.38 -2.32; O 1.56 1.68 1.58; Ga 1.35 2.75 0.08; Ga 2.69 0.21 1.58; Ga 0.08 1.64 2.69; O -0.31 0.94 -3.31; O 1.94 -1.10 2.66", "its_own_atoms'_wavenumbers_cm⁻¹": [417, 378, 246], "of_which_the_images'_correction_in_r²SCAN_eV": 0.13, "to_add_for_a_free_energy_eV": {"against": "1 bar of F₂", "100 °C": 0.35, "250 °C": 0.48}}], "note_on_the_runs": "A run of rough relaxations has up to four, with the time of all and the steps of the longest.", "run_times": ["rough r²SCAN relaxations of a search, in our DFT code, 14 runs (168 to 169 atoms): 49 to 1,521 s each on 4 vCPUs (AMD EPYC, Intel Xeon).", "relaxations with a learned potential, and not DFT (169 atoms): 9 s on one shared H100.", "r²SCAN relaxation and single point, in our DFT code, 2 runs (168 to 169 atoms): 327 to 594 s each on 8 vCPUs (AMD EPYC, Intel Xeon).", "single points in HSE06, DD-PBE0, HISS, with the search for lower states, in our DFT code, 2 runs (168 to 169 atoms): 39 to 47 s each on one H100.", "HSE06 relaxation and single point, in our DFT code, 2 runs (168 to 169 atoms): 20 to 22 s each on one H100.", "r²SCAN force constants by finite differences, in our DFT code, 2 runs (168 to 169 atoms): 182 to 336 s each on 8 vCPUs (AMD EPYC, Intel Xeon).", "the molecule F₂ in each method, with its modes, in our DFT code (2 atoms): 292 s on 8 vCPUs (AMD EPYC).", "single points in r²SCAN, HSE06, DD-PBE0, HISS, with the search for lower states, in our DFT code (168 atoms): 125 s on one H100.", "single points in HSE06, with the search for lower states, in our DFT code (168 atoms): 35 s on one H100."]}